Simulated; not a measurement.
{"formula": "Nb3Ge", "space_group": "Pm-3n", "property": "sound speeds, the Debye temperature, and rough estimates of the thermal conductivity", "method": {"name": "Christoffel's equation for sound, starting from the crystal as relaxed in revPBE+D3", "program": "dft", "run_in": "revPBE+D3", "by_quantity": ["Debye temperature, longitudinal speed of sound, transverse speed of sound: revPBE+D3, from the elastic constants"], "in_general": "The elastic constants, from strained cells in the ground state's own method, give the speeds and the Debye temperature. Cahill's model gives the conductivity of a glass, and Slack's formula a rough one for the crystal, with no scattering calculated and the anharmonicity guessed from Poisson's ratio. In our test on 51 measured crystals, with r²SCAN's elastic constants, Slack's was typically off by a factor of 2.6, either way. The ground state's own program gives the stresses. Our own scripts fit the elastic constants to them, and apply the published formulas."}, "structure": {"cell": {"a": 5.064}, "sites": [["Nb", "6c", 0.25, 0, 0.5], ["Ge", "2a", 0, 0, 0]], "relaxed_in": "revPBE+D3", "starting_structure": "a calculated one from the Materials Project"}, "values": {"longitudinal_sound_speed_of_a_polycrystal_in_km/s": 5.78, "shear_sound_speed_of_a_polycrystal_in_km/s": 2.96, "Debye_mean_of_the_sound_speeds_in_km/s": 3.32, "highest_sound_speed_in_any_direction_in_km/s": 5.92, "lowest_sound_speed_in_any_direction_in_km/s": 2.84, "acoustic_impedance_of_a_polycrystal_in_MRayl": 51.9, "Debye_temperature_from_the_elastic_constants_in_K": 390, "least_lattice_thermal_conductivity_at_300_K_by_Cahill's_model_in_W/(m_K)": 0.9, "lattice_thermal_conductivity_at_300_K_by_Slack's_formula_in_W/(m_K)": null}, "notes_on_the_results": {"notes": ["Sound, from the elastic constants by the DFT code's revPBE+D3: in a polycrystal 5.78 km/s lengthwise and 2.96 in shear, from a bulk modulus of 195 GPa, a shear modulus of 79.0 GPa and a density of 8.99 g/cm³. Its acoustic impedance is 51.9 MRayl.", "The three waves' speeds in km/s are 5.92, 2.84 and 2.84 along a. Over all directions they range from 2.84 to 5.92.", "Debye temperature: 390 K, from a mean speed of 3.32 km/s, which is over the single crystal's directions and weights the slowest waves most.", "Cahill's model gives 0.90 W/(m K) at 300 K for the conductivity that its lattice would have as a glass, which is roughly the least that it could have.", "In revPBE+D3 it is a metal, whose electrons carry and scatter heat, so Slack's estimate is left out."]}, "run_times": {"this_calculation": ["revPBE+D3 relaxation in a fixed cell for the elastic constants, 2 runs (8 atoms, 14×14×14 k-mesh): 62 s (4 steps) and 95 s (6 steps) on 16 vCPUs (Intel Xeon)."]}}